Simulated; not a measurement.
{"formula": "CsNaThTe3", "space_group": "P2_1/m", "property": "orbital make-up of the electronic states", "method": {"name": "r²SCAN+rVV10, with Löwdin's projections of the states", "program": "our DFT code", "known_error": "In our tests on 61 crystals, our DFT code and VASP agreed within 0.05 eV on a centre and 1 point on a share nine times in ten, but another choice of orbitals often changes a share by 10 to 60% of itself, and typically moves a centre by 0.1 eV, or by 0.3 for an early metal's d and 0.7 for a metal's p."}, "notes": ["Our DFT code projects the states on free atoms' orbitals, made orthogonal by Löwdin's method, and our own script averages over energy, so counts and shares are approximate.", "A shell's centre is the mean energy of the middle 80% of its filled states, over all its element's atoms, and its marks are the means around their 10% and 90% points. Its count includes its share of the bonds, so a formally empty shell has one too.", "Energies are from the valence-band top, and states are counted down to −12 eV, or −17 for Cs 5p, Th 6d, Te 5s and Te 5p. A shell may have gaps between its marks, so its centre is a mean and needn't be a level. Weight in a distant band can pull a mark far out, and the centre too.", "The shares of the highest filled and the lowest empty state are means over any states that are degenerate with them. Those within 0.3 eV can differ, since a flatter band nearby can outweigh that state.", "In reality the 5f states of Th are much changed by spin–orbit coupling and by correlation, which are left out, so their figures are only a rough guide.", "The rest of the states lies in shells that aren't named, such as most elements' outer s, or in no orbital, as between the atoms. Most metals' empty p shells aren't projected on, so their neighbours' counts and shares take in part of that weight.", "The empty d shell of Cs isn't projected on, so the other atoms' shares take in part of that weight.", "The d shell of Th is wide enough to take in part of the neighbours' states, so its weight in the filled states can be too high.", "The f shell of Th is empty in the free atom, so its count is mixed in from other states, and its weight in the filled states depends much on the projection.", "r²SCAN puts the empty f levels of Th too low, so their share of the lowest empty states can be too high.", "These states are calculated without spin–orbit coupling, which would split Cs 5p, Te 5p, Th 5f and Th 6d.", "The remaining notes are on the crystal's structure and ground state.", "The gap in r²SCAN+rVV10 is typically 20 to 30% too narrow, by our tests.", "With spin–orbit coupling a gap in r²SCAN+rVV10 is usually too narrow, so it needn't be nearer the real one than the gap without."], "structure": {"cell": {"a": 9.899, "b": 4.723, "c": 10.994, "beta": 107.08}, "sites": [["Cs", "2e", 0.2256, 0.25, 0.2663], ["Na", "2e", 0.0718, 0.25, 0.6002], ["Th", "2e", 0.6828, 0.25, 0.1489], ["Te", "2e", 0.1195, 0.25, 0.8843], ["Te", "2e", 0.534, 0.25, 0.8507], ["Te", "2e", 0.7583, 0.25, 0.4399]], "relaxed_in": "r²SCAN+rVV10", "starting_structure": "a calculated one from the Alexandria database"}, "values": {"filled_shells": {"Cs 5p": {"electrons_per_atom": 6.0, "centre_eV": -8.13, "lower_mark_eV": -8.3, "upper_mark_eV": -8.0}, "Th 6d": {"electrons_per_atom": 2.4, "centre_eV": null, "lower_mark_eV": null, "upper_mark_eV": -0.8}, "Th 5f": {"electrons_per_atom": 0.6, "centre_eV": -0.69, "lower_mark_eV": -2.9, "upper_mark_eV": -0.2}, "Te 5s": {"electrons_per_atom": 1.7, "centre_eV": -9.64, "lower_mark_eV": -10.1, "upper_mark_eV": -8.7}, "Te 5p": {"electrons_per_atom": 4.7, "centre_eV": -1.15, "lower_mark_eV": -2.3, "upper_mark_eV": -0.3}}, "shares_within_0.3_eV_of_the_valence_band_top_percent": {"Te 5p": 88, "Th 5f": 7, "Th 6d": 3, "the rest": 2}, "shares_within_0.3_eV_of_the_conduction_band_bottom_percent": {"Th 6d": 66, "Th 5f": 9, "Te 5p": 9, "Te 5s": 1, "the rest": 15}, "shares_of_the_highest_filled_state_percent": {"Te 5p": 86, "Th 5f": 7, "Th 6d": 6, "the rest": 1}, "shares_of_the_lowest_empty_state_percent": {"Th 6d": 68, "Te 5p": 7, "Th 5f": 4, "Te 5s": 1, "the rest": 20}}, "ground_state": {"method": "r²SCAN+rVV10", "program": "our DFT code", "energy_above_hull_meV_per_atom": 56, "magnetic_order": "none"}, "notes_on_the_results": {"notes": ["Part of Th 6d lies far down, among the s bands, which pull its lower mark down to −8.6 eV, and can pull its centre too, which comes out at −2.28 eV, so neither is given as a value.", "The highest energy at which Cs 5p holds most of the states is −8.01 eV, and the next band begins 5.15 eV above that."]}, "run_times": {"this_property": ["Our DFT code, r²SCAN+rVV10 single point with density of states (12 atoms, 54 k-points, 432-point k-mesh for the density of states): 85 s on 16 vCPUs (Intel Xeon)."]}}